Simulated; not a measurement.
{"formula": "Fe3(SO4)4·2H2O", "space_group": "P2_1/c", "property": "magnetic ground state among collinear orders", "method": {"name": "r²SCAN+U (U = 2.5 eV on Fe)", "program": "dft", "known_error": "On oxides and halides with a U in our tests, it told rightly whether a magnet has a net moment or is an antiferromagnet in 158 of 184, missed measured ordered moments by 0.3 μB on average, and gave an order to 10 of 11 that really have none. Its competing phases and elements may have used any of our builds. Put on one zero, their energies agreed within 0.13 meV per atom in nine of ten, but about one magnetic run in fifty ended in another state."}, "notes": ["The moments are spins alone, and a site's is that within a sphere whose radius is about 0.4 of its atom's shortest bond.", "A label such as Fe1 counts that element's sites, in the structure's order.", "In our tests on oxides, the gap in r²SCAN with a U missed measured ones by 0.5 eV on average, and was about as often too wide as too narrow."], "caution": "Some of these results are doubtful; see the notes after them.", "values": {"magnetic_order": "antiferromagnetic", "kind_of_order_is_decided_in_this_method": true, "net_moment_μB_per_formula_unit": 0.0, "site_moments_μB": {"Fe1": [3.49, -3.49], "Fe2": [4.05, -4.05], "O2": [0.06, -0.06], "O3": [0.06, -0.06], "O4": [0.06, -0.06], "O6": [0.05, -0.05], "O7": [0.07, -0.07], "O9": [0.05, -0.05]}, "list_of_orders": [{"order": "the ground state's order (spins opposed in all of the Fe1–Fe2 pairs at 4.80 Å, none at 5.07 Å and none at 5.13 Å)", "energy_meV_per_magnetic_atom": -11.3}, {"order": "spins opposed in none of the Fe1–Fe2 pairs at 4.80 Å, none at 5.07 Å and half at 5.13 Å", "energy_meV_per_magnetic_atom": -11.3}, {"order": "spins opposed in all of the Fe1–Fe2 pairs at 4.80 Å, none at 5.07 Å and all at 5.13 Å", "energy_meV_per_magnetic_atom": -9.3}, {"order": "spins opposed in none of the Fe1–Fe2 pairs at 4.80 Å, all at 5.07 Å and all at 5.13 Å", "energy_meV_per_magnetic_atom": -7.9}, {"order": "parallel spins", "energy_meV_per_magnetic_atom": 0}]}, "structure": {"cell": {"a": 5.143, "b": 14.312, "c": 9.655, "beta": 118.98}, "sites": [["Fe", "2a", 0, 0, 0], ["Fe", "4e", 0.2787, 0.154, 0.5265], ["H", "4e", 0.1144, 0.6722, 0.4364], ["H", "4e", 0.36, 0.6059, 0.4389], ["S", "4e", 0.0154, 0.6708, 0.7309], ["S", "4e", 0.4017, 0.5674, 0.1789], ["O", "4e", 0.0151, 0.0707, 0.7992], ["O", "4e", 0.0931, 0.1987, 0.6574], ["O", "4e", 0.1083, 0.6041, 0.1432], ["O", "4e", 0.1585, 0.2211, 0.9208], ["O", "4e", 0.2244, 0.6151, 0.4818], ["O", "4e", 0.3299, 0.7025, 0.8023], ["O", "4e", 0.3736, 0.0263, 0.6107], ["O", "4e", 0.4182, 0.0637, 0.1475], ["O", "4e", 0.4596, 0.131, 0.3864]], "relaxed_in": "r²SCAN+U (U = 2.5 eV on Fe)", "starting_structure": "a measured one from the Crystallography Open Database"}, "ground_state": {"method": "r²SCAN+U", "program": "dft", "energy_above_hull_meV_per_atom": 4}, "notes_on_the_results": {"notes": ["By their coarse meshes of k-points, the list's energies can be several meV off.", "Spins are opposed in all of the Fe1–Fe2 pairs at 4.80 Å and in none at 5.07 Å. The spins form (100) layers 1.2 to 2.0 Å apart, three up and three down.", "This is the lowest state found from 19 collinear starts. The list's distances and energies, per Fe, are from rougher runs with fewer k-points, on the structure relaxed from parallel spins. With the full k-points, and relaxed only where that promised a gain, this state lies 11.3 meV per Fe below parallel spins. Relaxing this order promised next to no gain, so its structure is the one to which the parallel start relaxed. The list leaves out further states, from −7.6 up.", "The electrons with a U may settle in several states, and this is the lowest that a search found in this cell."]}}